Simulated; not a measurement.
{"formula": "Zn3GaB6PO12", "space_group": "R3m", "property": "elastic stiffness", "method": {"name": "r²SCAN, from the stresses under strains of about 1% with the atoms relaxed, at 0 K", "program": "dft", "known_error": "In our tests of r²SCAN on semiconductors and insulators without moments, the bulk modulus was typically 6% from the measured one (167 crystals), and the shear modulus 4%, mostly too high (57)."}, "notes": ["The constants are the independent ones, in Voigt's notation, with x along a and y in the plane of a and b.", "The first three moduli are a polycrystal's, as Hill's means of Reuss's and Voigt's bounds, and they give the sound speeds and the Debye temperature. The hydrostatic bulk modulus is a single crystal's, in the limit of zero pressure. The minimum conductivity is Cahill's estimate of what vibrations alone would carry in the same solid fully disordered, at high temperature, and isn't the crystal's.", "An elastically stable crystal can still have unstable vibrations.", "The remaining notes are on the crystal's structure and ground state.", "The gap in r²SCAN is typically 20 to 30% too narrow, by our tests."], "values": {"bulk_modulus_GPa": 198, "shear_modulus_GPa": 98.5, "young_modulus_GPa": 253, "poisson_ratio": 0.29, "elastically_stable": true, "elastic_constants_GPa": {"C11": 331, "C12": 132, "C13": 129, "C33": 337, "C44": 96.0, "C14": 9.0}, "density_g_per_cm3": 4.15, "hydrostatic_bulk_modulus_GPa": 198, "bulk_modulus_bounds_GPa": [198, 198], "shear_modulus_bounds_GPa": [98.1, 98.9], "universal_anisotropy_index": 0.04, "bulk_over_shear_modulus": 2.01, "young_moduli_along_x_y_z_GPa": [256, 256, 265], "linear_compressibilities_along_x_y_z_per_TPa": [1.69, 1.69, 1.67], "longitudinal_sound_speed_km_per_s": 8.9, "transverse_sound_speed_km_per_s": 4.87, "mean_sound_speed_km_per_s": 5.43, "debye_temperature_K": 760, "minimum_lattice_thermal_conductivity_W_per_m_K": 2.3}, "structure": {"cell": {"a": 10.799, "c": 6.58}, "sites": [["Zn", "9b", 0.1115, 0.8885, 0], ["Ga", "3a", 0, 0, 0.4594], ["B", "18c", 0.0835, 0.4147, 0.2781], ["P", "3a", 0, 0, 0.1196], ["O", "9b", 0.0917, 0.9083, 0.5885], ["O", "9b", 0.1906, 0.8094, 0.1999], ["O", "18c", 0.0501, 0.3821, 0.494]], "relaxed_in": "r²SCAN", "starting_structure": "a calculated one from the Materials Project"}, "ground_state": {"method": "r²SCAN", "program": "dft", "energy_above_hull_meV_per_atom": 0, "magnetic_order": "none"}, "run_times": {"this_property": ["r²SCAN relaxation in a fixed cell for the elastic constants, 5 runs (23 atoms, 5×5×5 k-mesh): from 9 s (1 step) to 38 s (5 steps) on 16 vCPUs (AMD EPYC), summing to 2.3 min."]}}